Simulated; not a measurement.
{"formula": "BiPd2F8", "space_group": "C2/m", "property": "electric field gradients and quadrupole couplings", "method": {"name": "r²SCAN+rVV10", "program": "dft", "known_error": "In our tests on 74 crystals, none a known magnet or with a U, 83 quadrupole couplings lay typically 10% from the measured ones, but small ones can be far off, and in four salts with nearly degenerate d orbitals Fe's Mössbauer splittings were mostly 1.6 to 3 times too large."}, "notes": ["The gradients are for atoms at rest. Vzz is the tensor's principal value of largest size. A coupling is the size of eQVzz/h, for the isotope's tabulated quadrupole moment Q (Stone, IAEA, INDC(NDS)-0833, 2021, and for Bi arXiv:2503.19488). A site's number counts its element's sites in the structure's order. The gradients are calculated with harder PAW data than usual, which can change the gradients at elements other than Bi by about a tenth.", "Spin–orbit coupling is left out, which can move the gradients at and beside Bi. In our tests it moved some heavy elements' by next to nothing, and Bi's in Bi₂Se₃ by over half.", "The gradients are those of the magnetic state, whose order, uneven filling of the orbitals or slight distortion can give a site a gradient or an asymmetry that the structure's symmetry forbids. Where it makes a site's atoms differ, the largest is given. An NQR line leaves out the hyperfine field of that order, which would split it.", "The remaining notes are on the crystal's structure and ground state.", "Without a U, r²SCAN+rVV10 can turn an insulating oxide or halide with moments into a metal.", "r²SCAN+rVV10 can give a metal moments that are too large, or that the real one lacks, and can choose the wrong order."], "caution": "Some of these results are doubtful; see the notes after them.", "values": {"sites": {"Bi": {"Vzz_1e21_V_per_m2": 16.5, "asymmetry": 0.47, "Vzz_axis": "at 86° to its shortest bond (to F)", "isotope": "209Bi", "quadrupole_coupling_size_MHz": 168, "highest_NQR_line_MHz": 27.5}, "Pd": {"Vzz_1e21_V_per_m2": null}, "F1": {"Vzz_1e21_V_per_m2": 15.9, "asymmetry": 0.3}, "F2": {"Vzz_1e21_V_per_m2": 14.6, "asymmetry": 0.84}, "F3": {"Vzz_1e21_V_per_m2": 16.7, "asymmetry": 0.19}}}, "structure": {"cell": {"a": 9.106, "b": 7.299, "c": 4.884, "beta": 102.49}, "sites": [["Bi", "2a", 0, 0, 0], ["Pd", "4i", 0.3781, 0, 0.7289], ["F", "4i", 0.1596, 0, 0.7095], ["F", "4i", 0.4038, 0, 0.2455], ["F", "8j", 0.1245, 0.23, 0.2613]], "relaxed_in": "r²SCAN+rVV10", "starting_structure": "a calculated one from the Alexandria database"}, "ground_state": {"method": "r²SCAN+rVV10", "program": "dft", "energy_above_hull_meV_per_atom": 118, "magnetic_order": "antiferromagnetic"}, "notes_on_the_results": {"notes": ["In 10²¹ V/m², Vzz comes out as −20.5 (asymmetry 0.06) at Pd. That isn't given as a value, since it's what is left of large parts that cancel, on which our codes have disagreed.", "By Löwdin's projections, Bi's p orbital along the axis of Vzz holds 0.36 electrons, and the two across it 0.41 each on average. These counts move charge from anions to cations, so they compare only between sites with like neighbours, and to about 0.03 electron. In our tests an imbalance of under 0.2 electron followed the gradient poorly.", "At F1, F2 and F3, a coarser mesh of k-points may change the gradient by up to a quarter, or by 0.04 × 10²¹ V/m² where it is small.", "Where the asymmetry is near 1, Vzz's sign and axis say little."]}, "run_times": {"this_property": ["r²SCAN+rVV10 single point with electric field gradients, 2 runs (11 atoms, spin-polarised, 800 eV cutoff): 2.8 min (600 k-points) and 3.9 min (1,296 k-points) on 16 vCPUs (AMD EPYC).", "r²SCAN+rVV10 single point (11 atoms, 600 k-points, spin-polarised): 62 s on 16 vCPUs (AMD EPYC).", "Together these used 2.0 vCPU-hours."]}}